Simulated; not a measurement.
{"formula": "Mg", "space_group": "R-3m", "property": "orbital make-up of the electronic states", "method": {"name": "r²SCAN, with Löwdin's projections of the states", "program": "our DFT code", "known_error": "In our tests on 61 crystals, our DFT code and VASP agreed within 0.05 eV on a centre and 1 point on a share nine times in ten, but another choice of orbitals often changes a share by 10 to 60% of itself, and typically moves a centre by 0.1 eV, or by 0.3 for an early metal's d and 0.7 for a metal's p."}, "notes": ["Densities of states are of both spins, and are converged to about 5%, except beside narrow peaks and in dips. Those at the Fermi level are averaged over about 0.1 eV, so beside a steep edge they take in its tail."], "values": {"states_at_the_fermi_level_per_eV_per_atom": 0.35, "mean_states_per_eV_per_atom_in_ranges_from_the_fermi_level": {"−1.5 to 0 eV": 0.38, "−0.3 to 0 eV": 0.35, "0 to 0.3 eV": 0.37, "0 to 1.5 eV": 0.43}}, "structure": {"cell": {"a": 3.179, "c": 23.267}, "sites": [["Mg", "3a", 0, 0, 0], ["Mg", "6c", 0, 0, 0.222]], "relaxed_in": "r²SCAN", "starting_structure": "a calculated one from the Alexandria database"}, "ground_state": {"method": "r²SCAN", "program": "our DFT code", "energy_above_hull_meV_per_atom": 6, "magnetic_order": "none"}, "notes_on_the_results": {"notes": ["This analysis names no shell of its elements.", "Within 1.5 eV of the Fermi level the density of states, per eV and atom and averaged over about 0.1 eV, is highest (0.52) at +0.90 eV. Within 1.5 eV of the Fermi level it is lowest (0.34) at −0.15 eV.", "The remaining notes are on the crystal's structure and ground state.", "The crystal's relaxation began in space group C2/m with 3 atoms in the primitive cell, and ended within 0.03 Å of the higher symmetry of space group R-3m.", "The crystal lies 6 meV per atom above another structure of this formula, a measured one (COD 9012001) in space group P6_3/mmc."]}, "run_times": {"this_property": ["Our DFT code, r²SCAN single point with density of states (3 atoms, 13×13×13 k-mesh, 24×24×24 k-mesh for the density of states): 18 s on 16 vCPUs (Intel Xeon)."]}}